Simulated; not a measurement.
{"formula": "Sc6HfIn", "space_group": "P4/mmm", "property": "orbital make-up of the electronic states", "method": {"name": "r²SCAN, with Löwdin's projections of the states", "program": "our DFT code", "known_error": "In our tests on 61 crystals, our DFT code and VASP agreed within 0.05 eV on a centre and 1 point on a share nine times in ten, but another choice of orbitals often changes a share by 10 to 60% of itself, and typically moves a centre by 0.1 eV, or by 0.3 for an early metal's d and 0.7 for a metal's p."}, "notes": ["Our DFT code projects the states on free atoms' orbitals, made orthogonal by Löwdin's method, and our own script averages over energy, so counts and shares are approximate.", "A shell's centre is the mean energy of the middle 80% of its filled states, over all its element's atoms, and its marks are the means around their 10% and 90% points. Its count includes its share of the bonds, so a formally empty shell has one too.", "Energies are from the Fermi level, and states are counted down to −17 eV. A shell may have gaps between its marks, so its centre is a mean and needn't be a level. Weight in a distant band can pull a mark far out, and the centre too.", "Densities of states are of both spins, and are converged to about 5%, except beside narrow peaks and in dips. Those at the Fermi level are averaged over about 0.1 eV, so beside a steep edge they take in its tail.", "The rest of the states lies in shells that aren't named, such as most elements' outer s, or in no orbital, as between the atoms. Most metals' empty p shells aren't projected on, so their neighbours' counts and shares take in part of that weight.", "The d shell of Sc is wide enough to take in part of the neighbours' states, so its weight in the filled states and at the Fermi level can be too high.", "These states are calculated without spin–orbit coupling, which would split Hf 5d and In 5p."], "caution": "The crystal's structure or ground state is in some doubt; see the notes after the results.", "values": {"filled_shells": {"Sc 3d": {"electrons_per_atom": 1.8, "centre_eV": -1.0, "lower_mark_eV": -2.6, "upper_mark_eV": -0.2}, "Hf 5d": {"electrons_per_atom": 3.3, "centre_eV": -0.88, "lower_mark_eV": -2.1, "upper_mark_eV": -0.2}, "In 5s": {"electrons_per_atom": 1.3, "centre_eV": -5.81, "lower_mark_eV": -6.8, "upper_mark_eV": -3.3}, "In 5p": {"electrons_per_atom": 2.9, "centre_eV": -1.92, "lower_mark_eV": -3.6, "upper_mark_eV": -0.6}}, "states_at_the_fermi_level_per_eV_per_atom": 0.91, "mean_states_per_eV_per_atom_in_ranges_from_the_fermi_level": {"−1.5 to 0 eV": 1.1, "−0.3 to 0 eV": 1.06, "0 to 0.3 eV": 1.19, "0 to 1.5 eV": 1.36}, "shares_at_the_fermi_level_percent": {"Sc 3d": 66, "Hf 5d": 18, "In 5p": 2, "the rest": 14}, "states_at_the_fermi_level_per_eV_per_atom_of_its_element": {"Sc 3d": 0.79, "Hf 5d": 1.3, "In 5s": 0.011, "In 5p": 0.14}}, "structure": {"cell": {"a": 4.537, "c": 9.165}, "sites": [["Sc", "1a", 0, 0, 0], ["Sc", "1b", 0, 0, 0.5], ["Sc", "4i", 0, 0.5, 0.2458], ["Hf", "1c", 0.5, 0.5, 0], ["In", "1d", 0.5, 0.5, 0.5]], "relaxed_in": "r²SCAN", "starting_structure": "a calculated one from the Alexandria database"}, "ground_state": {"method": "r²SCAN", "program": "our DFT code", "energy_above_hull_meV_per_atom": 69, "magnetic_order": "none", "kind_of_order_is_decided_in_this_method": false}, "notes_on_the_results": {"notes": ["Within 1.5 eV of the Fermi level the density of states, per eV and atom and averaged over about 0.1 eV, is highest (1.92) at +1.30 eV. Within 1.5 eV of the Fermi level it is lowest (0.69) at −1.15 eV.", "The remaining notes are on the crystal's structure and ground state.", "The magnetic order is undecided, since the lowest states are too close to rank with confidence."]}, "run_times": {"this_property": ["Our DFT code, r²SCAN single point with density of states (8 atoms, 256 k-points, 1,575-point k-mesh for the density of states): 16 s on 16 vCPUs (AMD EPYC)."]}}